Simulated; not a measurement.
{"formula": "RbY(SeO3)Cl2", "space_group": "P-1", "property": "surface energy and band edges", "of": {"face": "(0 1 0)", "termination": "O, with Cl at 0.65 Å beneath it as cut"}, "method": {"name": "r²SCAN on a slab, with HSE06 for the band edges that are marked so", "program": "dft", "known_error": "In our tests on ten faces, ionisation energies were on average 0.4 eV off in HSE06 and 0.8 in r²SCAN, and up to 1.1 and 1.7 too low (MgO), and seven faces' affinities 0.3 and 0.4 eV off on average, and up to 0.9 and 1.2; the surface energy is untested."}, "notes": ["The cut breaks 7.1 Rb–Cl (3.39 to 4.09 Å) and 3.6 Y–O (2.29 Å) bonds per nm², for the two new faces together.", "The slab is bare and stoichiometric. A learned potential (PET-OMat) chose its cut and starting positions, from which r²SCAN relaxed it, with its middle held. A reconstruction may have been missed.", "The remaining notes are on the crystal's structure and ground state.", "The gap in r²SCAN is typically 20 to 30% too narrow, by our tests."], "values": {"surface_energy_J_per_m2": 0.29, "ionisation_energy_eV": 7.18, "electron_affinity_eV": 2.25, "ionisation_energy_hse06_eV": 7.78, "electron_affinity_hse06_eV": 1.84, "gap_at_face_eV": 4.93, "tensile_surface_stress_averaged_over_directions_N_per_m": 0.4, "outer_atoms_move_out_from_slab_middle_A": {"O": 0.04}}, "structure": {"cell": {"a": 6.585, "b": 6.991, "c": 8.833, "alpha": 80.98, "beta": 74.71, "gamma": 88.88}, "sites": [["Rb", "2i", 0.2349, 0.2188, 0.3847], ["Y", "2i", 0.1399, 0.7529, 0.9804], ["Se", "2i", 0.3689, 0.2601, 0.9117], ["Cl", "2i", 0.1048, 0.6875, 0.2889], ["Cl", "2i", 0.2438, 0.8293, 0.6654], ["O", "2i", 0.1829, 0.0765, 0.985], ["O", "2i", 0.1858, 0.4301, 0.9708], ["O", "2i", 0.4969, 0.7592, 0.9499]], "relaxed_in": "r²SCAN", "starting_structure": "a calculated one from the Materials Cloud three-dimensional crystals database, as copied in the data set Massive Atomic Diversity", "slab": {"atoms": 48, "thickness_A": 20.7, "surface_cell": {"a": 6.58, "b": 8.83, "gamma": 105.3}}}, "ground_state": {"method": "r²SCAN", "program": "dft", "energy_above_hull_meV_per_atom": 0, "magnetic_order": "none"}, "notes_on_the_results": {"notes": ["Another cut of this face gives 0.28 J/m²."]}, "run_times": {"this_property": ["The learned potential PET-OMat, first guess at the structure, which DFT may not use (16 atoms): 8 s on 4 vCPUs (AMD EPYC).", "The learned potential PET-OMat, screening and relaxations of candidate slabs, 3 runs (at most 128 atoms): from 77 s (1 face) to 7.2 min (13 faces) on 16 vCPUs (AMD EPYC), summing to 10 min.", "r²SCAN relaxation in a fixed cell, 8 runs (cell with vacuum): from 26 s (32 atoms, 9 k-points, 7 steps) to 45 s (48 atoms, 6 k-points, 7 steps) on 16 vCPUs (Intel Xeon), summing to 4.7 min.", "r²SCAN single point, 8 runs (cell with vacuum): from 14 s (48 atoms, 12 k-points) to 33 s (32 atoms, 12 k-points) on 16 vCPUs, summing to 3.5 min.", "r²SCAN single point, 7 runs: from 12 s (16 atoms, 36 k-points) to 46 s (32 atoms, 4 k-points, cell with vacuum) on 4 vCPUs, summing to 3.2 min.", "r²SCAN single point with band energies, 4 runs (48 atoms, cell with vacuum): from 39 s (12 k-points, bands at 20 k-points) to 72 s (8 k-points, bands at 17 k-points) on 16 vCPUs, summing to 3.8 min.", "r²SCAN single point with band energies, 2 runs (16 atoms, bands at 1 k-point): 8 s (18 k-points) and 18 s (24 k-points) on 4 vCPUs.", "HSE06 single point with band energies (16 atoms, 18 k-points, bands at 6 k-points): 23 s on 16 vCPUs (Intel Xeon).", "HSE06 single point, 4 runs (32 atoms, 4 k-points, cell with vacuum): 46 to 76 s each on 16 vCPUs (Intel Xeon), summing to 4.1 min.", "Together these used 7.3 vCPU-hours.", "These runs were for 4 cuts of its faces together."]}}